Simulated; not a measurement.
{"formula": "ScCo2B4", "space_group": "Immm", "property": "relaxed structure and formation energy", "method": {"name": "r²SCAN", "program": "dft", "known_error": "On magnetic metals in our tests, it missed measured formation enthalpies by 0.08 eV per atom and volumes by 2% on average. Its competing phases and elements may have used any of our builds. Put on one zero, their energies agreed within 0.13 meV per atom in nine of ten, but about one magnetic run in fifty ended in another state."}, "notes": ["A learned potential took the relaxation's first steps, and DFT finished it. No distortion of lower symmetry was looked for, except any that an order of spins or orbitals brings, so the crystal may be unstable against one.", "The hull is built from a list of measured and predicted phases of these elements, in the same method. Most of those were relaxed by a learned potential and then loosely by DFT, which in a few left the potential's cell as it was.", "In our tests the cohesive energies of 22 transition metals missed by 0.4 eV per atom on average, and a compound carries its elements' errors in proportion.", "The states at the Fermi level are averaged over about 0.1 eV.", "A label such as B1 counts that element's sites, in the structure's order.", "The formation energy is relative to hcp Sc (ferromagnetic in r²SCAN, unlike the real metal; the moments lower that metal by about 40 meV per Sc atom), ferromagnetic fcc Co (lower in r²SCAN than its usual form) and α-rhombohedral B.", "Our list of phases has no other structure of this formula, so none was compared.", "r²SCAN puts the magnetic metals Cr, Fe and Co too low in energy beside many of their compounds, so one that has been made can seem unstable, most of all where that element is among its competing phases. In our tests, the formation energies of CoSb, Co₂P, Zr₂Co, HfCo₂, FeGe, FeSi and Cr₃Si lay about 0.1 to 0.2 eV per atom above measured ones, but those of Pt's alloys with Cr or Fe (CrPt₃, FePt, FePt₃ and Fe₃Pt) lay about as far below."], "caution": "Some of these results are doubtful; see the notes after them.", "structure": {"cell": {"a": 3.002, "b": 3.23, "c": 12.495}, "sites": [["Sc", "2a", 0, 0, 0], ["Co", "4j", 0.5, 0, 0.188], ["B", "4i", 0, 0, 0.4224], ["B", "4j", 0.5, 0, 0.3499]], "relaxed_in": "r²SCAN", "before_relaxation": {"source": "a calculated one from the Alexandria database", "space_group": "Immm", "cell": {"a": 3.045, "b": 3.203, "c": 12.508}, "sites": [["Sc", "2a", 0, 0, 0], ["Co", "4j", 0.5, 0, 0.1872], ["B", "4i", 0, 0, 0.4212], ["B", "4j", 0.5, 0, 0.3486]]}}, "values": {"formation_energy_eV_per_atom": -0.457, "energy_above_hull_meV_per_atom": 108, "cohesive_energy_eV_per_atom": 5.92, "band_gap_eV": 0.0, "states_at_fermi_level_per_eV_per_atom": 0.35, "unenhanced_sommerfeld_coefficient_mJ_per_K2_per_mol_of_atoms": 0.81, "density_g_per_cm3": 5.65, "volume_Å3_per_atom": 8.65, "magnetic_order": "antiferromagnetic", "kind_of_order_is_decided_in_this_method": true, "net_moment_μB_per_formula_unit": 0.0, "dimensions_of_bonding": 3, "is_polar": false, "nearest_neighbours_Å": {"B–B": 1.75, "Co–B": 2.02, "Sc–B": 2.41}, "neighbours": {"Sc": "12 B (8 at 2.41 and 4 at 2.47 Å), 4 Co at 2.79 Å and 4 Sc (2 at 3.00 and 2 at 3.23 Å)", "Co": "7 B (1 at 2.02, 2 at 2.12 and 4 at 2.26 Å), 4 Co at 2.69 Å and 2 Sc at 2.79 Å", "B1": "3 B (2 at 1.75 and 1 at 1.94 Å), 2 Co at 2.12 Å and 4 Sc at 2.41 Å", "B2": "2 B at 1.75 Å (118° apart), 5 Co (1 at 2.02 and 4 at 2.26 Å) and 2 Sc at 2.47 Å"}, "lowest_mixture_of_other_formulas": [{"formula": "Sc2CoB6", "space_group": "Pbam", "share_of_atoms": 0.643, "formation_energy_eV_per_atom": -0.752, "structure_is_from": "OQMD"}, {"formula": "CoB", "space_group": "Pnma", "share_of_atoms": 0.286, "formation_energy_eV_per_atom": -0.287, "structure_is_from": "the Materials Project"}, {"formula": "Co", "share_of_atoms": 0.071}], "energy_above_that_mixture_meV_per_atom": 108}, "notes_on_the_results": {"notes": ["DFT often gives a metal weak moments that the real one lacks, so this one's may not be real.", "Against the structure on which the magnetic orders were first compared, the lowest one's relaxation strains the crystal by up to 1.2%."]}, "run_times": {"relaxation_and_ground_state": ["The learned potential PET-OMat, first guess at the structure, which DFT may not use (7 atoms): 8 s on 4 vCPUs (AMD EPYC).", "r²SCAN single point, 10 runs: from 9 s (7 atoms, 512 k-points, light settings) to 67 s (14 atoms, 256 k-points, spin-polarised, light settings) on 4 vCPUs (Intel Xeon), summing to 3.9 min.", "r²SCAN single point, 10 runs (spin-polarised): from 6 s (14 atoms, 288 k-points, light settings) to 27 s (14 atoms, 768 k-points) on 16 vCPUs, summing to 2.4 min.", "r²SCAN relaxation, 8 runs (spin-polarised): from 7 s (7 atoms, 576 k-points, 7 steps) to 71 s (14 atoms, 288 k-points, 9 steps) on 16 vCPUs, summing to 3.4 min.", "r²SCAN single point with band energies (14 atoms, 800 k-points, bands at 482 k-points, spin-polarised): 24 s on 16 vCPUs (AMD EPYC).", "Together these used 1.9 vCPU-hours."]}}